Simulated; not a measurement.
{"formula": "Sb2OS2", "space_group": "C2/m", "property": "band gap", "method": {"name": "HSE06, without phonons or spin–orbit coupling, but for the values that name the coupling", "program": "dft", "known_error": "In our tests on 150 semiconductors to which it gave 1 to 4 eV, HSE06 missed the measured gap by 0.3 eV on average, and was up to about 1 eV too narrow in ionic ones."}, "notes": ["The change that spin–orbit coupling makes to the gap is from HSE06 made self-consistent with it.", "In our tests on 16 gaps under 4 eV, HSE06 with the coupling was 0.2 eV narrower than measured on average, and it can be 1 eV narrower in an ionic crystal.", "Coordinates of k are in the reciprocal axes of the conventional cell."], "structure": {"cell": {"a": 10.997, "b": 4.037, "c": 10.12, "beta": 102.22}, "sites": [["Sb", "4i", 0.1164, 0, 0.3825], ["Sb", "4i", 0.1961, 0, 0.8669], ["O", "4i", 0.258, 0, 0.0702], ["S", "4i", 0.3424, 0, 0.4144], ["S", "4i", 0.4018, 0, 0.7997]], "relaxed_in": "r²SCAN+rVV10", "starting_structure": "a calculated one from the Materials Project"}, "values": {"band_gap_eV": 1.91, "gap_type": "indirect, but nearly direct", "valence_top_at": "zone-boundary point k = (1, 0, 0)", "conduction_bottom_at": "zone-boundary point k = (1, 0, −0.5)", "least_direct_gap_eV": 1.92, "least_direct_gap_at": "zone-boundary point k = (1, 0, 0)", "band_gap_with_spin_orbit_eV": 1.83, "gap_type_with_spin_orbit": "indirect", "least_direct_gap_with_spin_orbit_eV": 1.87}, "ground_state": {"method": "r²SCAN+rVV10", "program": "dft", "energy_above_hull_meV_per_atom": 0, "band_gap_eV": 1.47, "band_gap_with_spin_orbit_eV": 1.4, "magnetic_order": "none"}, "run_times": {"this_property": ["HSE06 single point with band energies, 2 runs (10 atoms): 14 s (25 k-points, bands at 2 k-points) and 27 s (80 k-points, bands at 6 k-points) on 16 vCPUs (AMD EPYC).", "HSE06+SOC single point with band energies (10 atoms, 25 k-points, bands at 2 k-points): 1.9 min on 16 vCPUs (AMD EPYC).", "Together these used 41 vCPU-minutes."]}}